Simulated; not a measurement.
{"formula": "WOBr4", "space_group": "I4", "property": "point defect", "of": {"defect": "Se on Br's site"}, "method": {"name": "HSE06 supercell at one k-point, with the atoms held where r²SCAN+rVV10 left them after a search in PBEsol, and corrected for its size", "program": "VASP 6.6.1, with our DFT code for the band gap and the permittivities, our DFT code for the search for higher spins, and pydefect 0.10.1 for the correction"}, "notes": ["Charges from +3 to −1 were calculated, in a supercell of 48 atoms whose images lie 11.9 Å apart. There, at one mean-value k-point, away from Γ, VASP relaxed 15 defect structures with PBEsol, and then, with r²SCAN+rVV10, the best at each charge that the defect held. A relaxation stops, often at its first step in the second functional, once it is predicted to gain under 4 meV more in the first or 8 meV in the second, and that gain is counted. One that runs out of steps may have up to 50 meV left. The size correction (after Kumagai and Oba) uses a static permittivity of 8.2 to 9.4 by axis.", "Only the nearest neighbours are listed, so longer bonds may be left out.", "The remaining notes are on the crystal's structure and ground state.", "The gap of a halide in r²SCAN+rVV10 is typically 25 to 35% too narrow, by our tests.", "With spin–orbit coupling a gap in r²SCAN+rVV10 is usually too narrow, so it needn't be nearer the real one than the gap without."], "caution": "Some of these results are doubtful; see the notes after them.", "structure": {"cell": {"a": 9.03, "c": 3.85}, "sites": [["W", "2a", 0, 0, 0], ["O", "2a", 0, 0, 0.4557], ["Br", "8c", 0.0715, 0.7388, 0.9377]], "relaxed_in": "r²SCAN+rVV10", "starting_structure": "a calculated one from the Materials Project"}, "values": {"host_band_gap_eV": 1.8, "stable_charges": [3, 1, -1], "transition_levels": [{"charges": "+3/+1", "above_valence_band_eV": null, "below_conduction_band_eV": null}, {"charges": "+1/-1", "above_valence_band_eV": null, "below_conduction_band_eV": null}]}, "ground_state": {"method": "r²SCAN+rVV10", "program": "our DFT code", "energy_above_hull_meV_per_atom": 0, "magnetic_order": "none"}, "notes_on_the_results": {"notes": ["VASP then ran HSE06 on five of the defect's structures and on the perfect cell, with the atoms held. Those are the states that were stable in r²SCAN or might become so, and the hybrid hasn't tested any other charge. The valence-band top is the perfect cell's highest level, moved by r²SCAN's step from its k-point to the true top, and the gap of 1.8 eV is HSE06's by our DFT code. These values leave out spin–orbit coupling, which narrows the ground state's gap by 0.21 eV.", "As the Fermi level rises through the gap, the defect's charge goes from +3 to +1, then −1.", "At a charge of −1, it has 1 W at 2.27 Å, where Br had 1 W at 2.46 Å. At a charge of +1, it has 1 W at 2.53 Å, 2 Br at 2.58 to 2.73 Å and 1 O at 2.98 Å, where Br had 1 W at 2.46 Å and 1 O at 3.07 Å, and lies 0.6 Å off the site, and one Br atom has moved 1.2 Å towards the defect's site. At a charge of +3, it has 2 Br at 2.36 to 2.40 Å and 1 W at 2.87 Å, where Br had 1 W at 2.46 Å, and lies 1.3 Å off the site, and one Br atom has moved 1.9 Å towards the defect's site.", "Where a closed shell's last filled and first empty orbitals lay close in energy and were at least partly localised, our DFT code relaxed it in r²SCAN+rVV10 both without spin and as a triplet. For the charge of +1, where they lay 0.94 eV apart, the triplet lies 0.36 eV higher than the closed shell. Our DFT code then ran HSE06 on both spins, each held at its own structure in r²SCAN+rVV10. In HSE06 the triplet at +1 is 0.55 eV higher than the closed shell. No state with opposed spins and no net moment was sought.", "Not every starting structure settled in the search for a distortion that traps an electron at a charge of +1, so a lower state at a charge of 0 may have been missed.", "In the study in r²SCAN, the last hole at a charge of +3 is bound hardly more deeply, if at all, than one that traps itself in the perfect crystal, which gains 0.31 eV with its self-interaction avoided. So it may belong or pass to the host, and that charge may not be stable.", "At a charge of +1 this Se may be lower if it bonds to a chalcogen atom of the host's, which the search didn't try at that charge. So the values that this is likeliest to change aren't given, and the others are for the structures that were found.", "At one or more charges, the potentials at the distant atoms, on which the correction for the supercell's size is aligned, disagree among themselves. So that correction is unusually uncertain there, and the values that it's likeliest to spoil aren't given.", "With two or more holes, this defect may have a lower structure than the search found, since the atoms around it can then bond or move in more ways than were tried. So the values that this is likeliest to change aren't given, and the others are for the structures that were found."], "on_the_method": {"known_error": "Only two deep acceptors' levels were checked, which were 0.06 and 0.13 eV deeper than measured."}}, "run_times": {"this_property": ["Our DFT code, r²SCAN single point, 2 runs (6 atoms): 5 s (81 k-points) and 14 s (320 k-points) on 4 vCPUs (AMD EPYC).", "Our DFT code, r²SCAN single point with band energies, 2 runs (6 atoms, 81 k-points): 7 s (bands at 18 k-points) and 14 s (bands at 79 k-points) on 4 vCPUs (AMD EPYC).", "Our DFT code, HSE06 single point with band energies (6 atoms, 162 k-points, bands at 1 k-point): 37 s on 16 vCPUs (AMD EPYC).", "Our DFT code, r²SCAN single point with band energies (6 atoms, 192 k-points, bands at 4 k-points): 12 s on 4 vCPUs (Intel Xeon).", "Our DFT code, r²SCAN DFPT Γ-point phonons, permittivity and Born charges with their ground state (6 atoms, 160 k-points, further k-points of its own for the field's response): 20 s on 16 vCPUs (Intel Xeon).", "pydefect, finite-size charge corrections, 25 runs: 2 to 3 s each on 4 vCPUs, summing to 55 s.", "Our DFT code, r²SCAN+rVV10 relaxation of a supercell's atoms, to compare its spins, 2 runs (48 atoms, 1 k-point): 98 s (3 steps) and 13 min (spin-polarised, 13 steps) on 4 vCPUs (Intel Xeon).", "Our DFT code, HSE06 single point of a supercell, to compare its spins, 2 runs (48 atoms, 1 k-point): 1.9 min and 4.2 min (spin-polarised) on 4 vCPUs (Intel Xeon).", "Its runs, timed or not, include those on the perfect crystal, and the semilocal search for the defect's structures."]}}